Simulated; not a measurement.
{"formula": "FrAuI2Cl", "space_group": "I4/mmm", "property": "electric field gradients and quadrupole couplings", "method": {"name": "r²SCAN+rVV10", "program": "dft", "known_error": "These runs use's own PAW data, which differ from the ground state's."}, "notes": ["The gradients are for atoms at rest. Vzz is the tensor's principal value of largest size. A coupling is the size of eQVzz/h, for the isotope's tabulated quadrupole moment Q (Stone, IAEA, INDC(NDS)-0833, 2021). A site's number counts its element's sites in the structure's order.", "Spin–orbit coupling is left out, which can move the gradients at and beside Au and I. In our tests it moved some heavy elements' by next to nothing, and Bi's in Bi₂Se₃ by over half.", "We haven't compared a gradient at Fr with measurement, so the known error doesn't cover it.", "The remaining notes are on the crystal's structure and ground state.", "Nearly all the compounds of Fr from which the hull is built are copies of like elements' compounds, so a missing competing phase is likelier than usual."], "caution": "The crystal's structure or ground state is in some doubt; see the notes after the results.", "structure": {"cell": {"a": 8.173, "c": 11.242}, "sites": [["Fr", "4d", 0, 0.5, 0.25], ["Au", "2a", 0, 0, 0], ["Au", "2b", 0, 0, 0.5], ["I", "8h", 0.2315, 0.2315, 0], ["Cl", "4e", 0, 0, 0.2935]], "relaxed_in": "r²SCAN+rVV10", "starting_structure": "a guess, made by putting other elements into another crystal's structure, with its cell estimated from like compounds, by learned potentials and a fit to DFT's volumes"}, "values": {"sites": {"Fr": {"Vzz_1e21_V_per_m2": -2.27, "asymmetry": 0.0}, "Au1": {"Vzz_1e21_V_per_m2": 10.2, "asymmetry": 0.0, "Vzz_axis": "along c", "isotope": "197Au", "quadrupole_coupling_size_MHz": 134, "highest_NQR_line_MHz": 67.2}, "Au2": {"Vzz_1e21_V_per_m2": -33.0, "asymmetry": 0.0, "Vzz_axis": "along c (towards a neighbouring Cl)", "isotope": "197Au", "quadrupole_coupling_size_MHz": 436, "highest_NQR_line_MHz": 218}, "I": {"Vzz_1e21_V_per_m2": 82.3, "asymmetry": 0.05, "isotope": "127I", "quadrupole_coupling_size_MHz": 1370, "highest_NQR_line_MHz": 411}, "Cl": {"Vzz_1e21_V_per_m2": 20.5, "asymmetry": 0.0, "isotope": "35Cl", "quadrupole_coupling_size_MHz": 40.5, "highest_NQR_line_MHz": 20.3}}}, "ground_state": {"method": "r²SCAN+rVV10", "program": "dft", "energy_above_hull_meV_per_atom": 7, "magnetic_order": "none"}, "notes_on_the_results": {"notes": ["By Löwdin's projections in the DFT code, Au1's d orbitals hold 9.56 electrons, and dxy + dx²−y² − (dxz + dyz)/2 − dz² is −0.33, with z along the axis of Vzz; Au2's d orbitals hold 9.59 electrons, and dxy + dx²−y² − (dxz + dyz)/2 − dz² is +0.25, with z along the axis of Vzz. These counts move charge from anions to cations, so they compare only between sites with like neighbours, and to about 0.03 electron. A positive imbalance makes Vzz more positive, but uneven p orbitals, which aren't counted, often outweigh it.", "The gradient at Au1 and Au2 is less sure than the known error says. Those of linear gold(I) were 11 to 38% too small, and those of square-planar gold(III) up to 1.9 mm/s off, most of all where the measured one is near zero.", "The remaining notes are on the crystal's structure and ground state.", "In our tests on compounds of Rh, Ir, Pd, Pt or Au with oxygen or a halogen, so narrow a gap in r²SCAN+rVV10 was typically 45 to 65% narrower than HSE06's, which may itself be too wide."]}, "run_times": {"this_property": ["r²SCAN+rVV10 single point with electric field gradients (10 atoms, 5×5×5 k-mesh): 26 s on 4 vCPUs (Intel Xeon).", "r²SCAN+rVV10 single point (10 atoms, 5×5×5 k-mesh): 76 s on 4 vCPUs (Intel Xeon).", "Together these used 6.8 vCPU-minutes."]}}